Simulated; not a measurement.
{"formula": "W2NiIr", "space_group": "Pmm2", "property": "orbital make-up of the electronic states", "method": {"name": "r²SCAN, with Löwdin's projections of the states", "program": "our DFT code", "known_error": "In our tests on 61 crystals, our DFT code and VASP agreed within 0.05 eV on a centre and 1 point on a share nine times in ten, but another choice of orbitals often changes a share by 10 to 60% of itself, and typically moves a centre by 0.1 eV, or by 0.3 for an early metal's d and 0.7 for a metal's p."}, "notes": ["Our DFT code projects the states on free atoms' orbitals, made orthogonal by Löwdin's method, and our own script averages over energy, so counts and shares are approximate.", "A shell's centre is the mean energy of the middle 80% of its filled states, over all its element's atoms, and its marks are the means around their 10% and 90% points. Its count includes its share of the bonds, so a formally empty shell has one too.", "Energies are from the Fermi level, and states are counted down to −12 eV, or −17 for W 5d. A shell may have gaps between its marks, so its centre is a mean and needn't be a level. Weight in a distant band can pull a mark far out, and the centre too.", "Densities of states are of both spins, and are converged to about 5%, except beside narrow peaks and in dips. Those at the Fermi level are averaged over about 0.1 eV, so beside a steep edge they take in its tail.", "The rest of the states lies in shells that aren't named, such as most elements' outer s, or in no orbital, as between the atoms. Most metals' empty p shells aren't projected on, so their neighbours' counts and shares take in part of that weight.", "These states are calculated without spin–orbit coupling, which would split Ir 5d and W 5d."], "structure": {"cell": {"a": 2.726, "b": 4.348, "c": 4.755}, "sites": [["W", "1a", 0, 0, 0], ["W", "1b", 0, 0.5, 0.3462], ["Ni", "1c", 0.5, 0, 0.4918], ["Ir", "1d", 0.5, 0.5, 0.8279]], "relaxed_in": "r²SCAN", "starting_structure": "a calculated one from the Alexandria database"}, "values": {"filled_shells": {"W 5d": {"electrons_per_atom": 5.0, "centre_eV": -2.95, "lower_mark_eV": -5.9, "upper_mark_eV": -0.6}, "Ni 3d": {"electrons_per_atom": 8.8, "centre_eV": -2.17, "lower_mark_eV": -3.9, "upper_mark_eV": -0.9}, "Ir 5d": {"electrons_per_atom": 7.8, "centre_eV": -3.86, "lower_mark_eV": -6.1, "upper_mark_eV": -1.3}}, "states_at_the_fermi_level_per_eV_per_atom": 0.61, "mean_states_per_eV_per_atom_in_ranges_from_the_fermi_level": {"−1.5 to 0 eV": 1.11, "−0.3 to 0 eV": 0.66, "0 to 0.3 eV": 0.59, "0 to 1.5 eV": 0.51}, "shares_at_the_fermi_level_percent": {"W 5d": 50, "Ni 3d": 26, "Ir 5d": 13, "the rest": 11}, "states_at_the_fermi_level_per_eV_per_atom_of_its_element": {"W 5d": 0.61, "Ni 3d": 0.64, "Ir 5d": 0.32}}, "ground_state": {"method": "r²SCAN", "program": "our DFT code", "energy_above_hull_meV_per_atom": 80, "magnetic_order": "none"}, "notes_on_the_results": {"notes": ["Within 1.5 eV of the Fermi level the density of states, per eV and atom and averaged over about 0.1 eV, is highest (1.60) at −1.40 eV. Within 1.5 eV of the Fermi level it is lowest (0.31) at +1.00 eV."]}, "run_times": {"this_property": ["Our DFT code, r²SCAN single point with density of states (4 atoms, 832 k-points, 5,040-point k-mesh for the density of states): 63 s on 4 vCPUs (AMD EPYC)."]}}